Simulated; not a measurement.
{"formula": "Rb2SrMnI6", "space_group": "R-3", "property": "relaxed structure and formation energy", "method": {"name": "r²SCAN+U+rVV10 (U = 1.7 eV on Mn)", "program": "our DFT code", "known_error": "On oxides and halides with a U in our tests, it missed measured formation enthalpies by 0.03 eV per atom and volumes by 2% on average. Its competing phases and elements may have used any of our builds. Put on one zero, their energies agreed within 0.13 meV per atom in nine of ten, but about one magnetic run in fifty ended in another state."}, "notes": ["A learned potential took the relaxation's first steps, and DFT finished it. No distortion of lower symmetry was looked for, except any that an order of spins or orbitals brings, so the crystal may be unstable against one.", "The values with spin–orbit coupling rest on a further run, with no atom moved and the spins started along c. All the others leave it out. In our tests on six compounds, our DFT code and VASP differed by 0.01 eV per atom on average in the coupling's effect on the formation energy.", "The hull is built from a list of measured and predicted phases of these elements, in the same method. Most of those were relaxed by a learned potential and then loosely by DFT, which in a few left the potential's cell as it was.", "The energies of the metals with a U, and of O₂, F₂ and Cl₂, each have a shift that is fitted to measured formation enthalpies.", "The formation energy is relative to bcc Rb, fcc Sr (ferromagnetic in r²SCAN+rVV10, unlike the real metal; the moments lower that metal by about 8 meV per Sr atom), Mn's fitted energy and solid I₂.", "Our list of phases has no other structure of this formula, so none was compared.", "Its gap is called direct or indirect in the zone of the magnetic cell, which is twice as large as the crystal's primitive cell and folds its bands.", "In our tests on five chlorides and bromides, the gap in r²SCAN with a U was up to 1.5 eV too narrow.", "With spin–orbit coupling a gap in r²SCAN+U+rVV10 is usually too narrow, so it needn't be nearer the real one than the gap without.", "r²SCAN+U+rVV10 can choose the wrong magnetic order, or give one to a crystal that really has none."], "caution": "Some of these results are doubtful; see the notes after them.", "structure": {"cell": {"a": 8.592, "c": 20.07}, "sites": [["Rb", "6c", 0, 0, 0.2634], ["Sr", "3a", 0, 0, 0], ["Mn", "3b", 0, 0, 0.5], ["I", "18f", 0.0232, 0.4316, 0.2483]], "relaxed_in": "r²SCAN+U+rVV10 (U = 1.7 eV on Mn)", "before_relaxation": {"source": "a calculated one from the Alexandria database", "space_group": "R-3", "cell": {"a": 8.673, "c": 20.588}, "sites": [["Rb", "6c", 0, 0, 0.267], ["Sr", "3a", 0, 0, 0], ["Mn", "3b", 0, 0, 0.5], ["I", "18f", 0.0247, 0.4368, 0.2474]]}}, "values": {"formation_energy_eV_per_atom": -1.493, "energy_above_hull_meV_per_atom": 43, "band_gap_eV": 3.75, "gap_is_direct": false, "least_direct_gap_eV": 3.78, "density_g_per_cm3": 4.17, "volume_Å3_per_atom": 42.77, "magnetic_order": "antiferromagnetic", "kind_of_order_is_decided_in_this_method": true, "net_moment_μB_per_formula_unit": 0.0, "formation_energy_with_spin_orbit_eV_per_atom": -1.477, "band_gap_with_spin_orbit_eV": 3.56, "dimensions_of_bonding": 3, "is_polar": false, "nearest_neighbours_Å": {"Mn–I": 2.91, "Sr–I": 3.23, "Rb–I": 3.63}, "neighbours": {"Rb": "6 I (3 at 3.63 and 3 at 3.93 Å) [3 more I at 4.51 Å]", "Sr": "6 I at 3.23 Å [SrI₆ octahedron, angles 85 to 95°]", "Mn": "6 I at 2.91 Å [MnI₆ octahedron]", "I": "1 Mn at 2.91 Å, 1 Sr at 3.23 Å and 2 Rb at 3.63 and 3.93 Å"}, "lowest_mixture_of_other_formulas": [{"formula": "Rb2MnI4", "space_group": "P2_1", "share_of_atoms": 0.525, "formation_energy_eV_per_atom": -1.347, "structure_is_by_analogy": true}, {"formula": "RbSr2I5", "space_group": "P2_1/c", "share_of_atoms": 0.4, "formation_energy_eV_per_atom": -1.914, "structure_is_from": "the Materials Project"}, {"formula": "MnI2", "space_group": "P-3m1", "share_of_atoms": 0.075, "formation_energy_eV_per_atom": -0.848, "structure_is_from": "the Materials Project"}], "energy_above_that_mixture_meV_per_atom": 43}, "notes_on_the_results": {"notes": ["Through its 6 I, Sr shares corners with 6 Mn. Through its 6 I, Mn shares corners with 6 Sr. That count leaves out Rb.", "The spins lie 8.3 Å or more apart and hardly couple, so they would be paramagnetic at all but the lowest temperatures.", "Occupations of the d shells' natural orbitals, out of 1 for each spin, with U = 1.7 eV on Mn: Mn, majority 1.00 × 5 and minority 0.10 × 2, 0.02 × 3.", "Its band edges weren't searched for again with spin–orbit coupling, so its gap with that may be too wide."]}, "run_times": {"relaxation_and_ground_state": ["The learned potential PET-OMat, first guess at the structure, which DFT may not use (10 atoms): 12 s on 4 vCPUs (AMD EPYC).", "Our DFT code, r²SCAN+U+rVV10 single point, 3 runs (10 atoms, spin-polarised): from 14 s (3×3×3 k-mesh) to 22 s (32 k-points, light settings) on 4 vCPUs (Intel Xeon), summing to 53 s.", "Our DFT code, r²SCAN+U+rVV10 single point, 3 runs (20 atoms, spin-polarised, light settings): from 11 s (8 k-points) to 14 s (16 k-points) on 16 vCPUs (Intel Xeon), summing to 38 s.", "Our DFT code, r²SCAN+U+rVV10 relaxation, 3 runs (spin-polarised): from 12 s (10 atoms, 98 k-points, 2 steps) to 22 s (20 atoms, 49 k-points, 2 steps) on 16 vCPUs (Intel Xeon), summing to 50 s.", "Our DFT code, r²SCAN+U+rVV10 single point with band energies, 4 runs (20 atoms, spin-polarised): from 18 s (49 k-points, bands at 19 k-points) to 65 s (49 k-points, bands at 31 k-points) on 16 vCPUs, summing to 2.9 min.", "Our DFT code, r²SCAN+U+rVV10+SOC single point with band energies (20 atoms, 16 k-points, bands at 8 k-points): 74 s on 16 vCPUs (Intel Xeon).", "Together these used 94 vCPU-minutes."]}}